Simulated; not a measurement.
{"formula": "Sr(IO3)2·H2O", "space_group": "C2/c", "property": "Seebeck coefficient against doping and temperature", "of": {"carriers": "holes"}, "method": {"name": "Boltzmann equation at a constant relaxation time, on HSE06's bands with spin–orbit coupling, as our own script fitted them to its levels and r²SCAN's", "program": "The DFT code and BoltzTraP2 26.3.1", "known_error": "In our only tests with gaps over 1 eV in r²SCAN, on three oxides and TiCoSb, whose gaps reach 2.2 eV, it fell short of all 14 measured coefficients, typically by a third."}, "notes": ["BoltzTraP2 interpolated the bands from 174 k-points that symmetry leaves distinct, and misses further points near the edges by about 1 meV.", "Each mass is that of one parabolic band with as many holes and the same conductivity or Seebeck coefficient.", "The values without an axis are for grains of all orientations side by side. In so low a symmetry the axes are the conductivity's principal ones, which are found anew at each doping and temperature.", "While one sign of carrier conducts, the coefficient depends on how the relaxation time changes with energy, and not on its length. The second set of values has scattering in proportion to the density of states, which in doped crystals missed measurements by more, nearly always falling short, and sometimes had the wrong sign.", "The highest power factor is sought among the dopings of 10¹⁷ to 10²¹ per cm³ that give the coefficient the carriers' own sign, and leave the Fermi level within 0.5 eV of the gap.", "Doping only moves the Fermi level in the static crystal's bands, which is crude at 10²¹ per cm³. Phonon drag and polarons are left out, and whether the crystal can be so doped or so heated isn't calculated.", "The remaining notes are on the crystal's structure and ground state.", "The gap in r²SCAN is typically 20 to 30% too narrow, by our tests."], "structure": {"cell": {"a": 13.26, "b": 7.738, "c": 8.906, "beta": 133.09}, "sites": [["Sr", "4e", 0, 0.1589, 0.25], ["H", "8f", 0.0269, 0.2384, 0.8618], ["I", "8f", 0.1889, 0.4674, 0.704], ["O", "4e", 0, 0.8338, 0.25], ["O", "8f", 0.0816, 0.3372, 0.0926], ["O", "8f", 0.1437, 0.0667, 0.621], ["O", "8f", 0.183, 0.4132, 0.5001]], "relaxed_in": "r²SCAN", "starting_structure": "a measured one from the Crystallography Open Database"}, "values": {"net_doping_per_cm3": [1e+18, 1e+19, 1e+20, 1e+21], "seebeck_coefficient_microvolt_per_K": {"300 K": [637, 439, 244, 79], "600 K": [714, 516, 318, 131], "900 K": [758, 559, 362, 169]}, "seebeck_coefficient_with_scattering_by_density_of_states_microvolt_per_K": {"300 K": [598, 400, 207, 44], "600 K": [668, 470, 273, 83], "900 K": [709, 511, 313, 118]}, "seebeck_coefficient_by_axis_microvolt_per_K": {"best conducting": {"300 K": [627, 429, 234, 75], "600 K": [709, 511, 314, 133], "900 K": [758, 560, 362, 172]}, "second": {"300 K": [656, 458, 262, 88], "600 K": [725, 526, 328, 133], "900 K": [761, 562, 364, 168]}, "third": {"300 K": [648, 450, 253, 75], "600 K": [713, 515, 317, 124], "900 K": [753, 555, 357, 163]}}, "conductivity_over_relaxation_time_1e18_per_ohm_m_s": {"300 K": [0.011, 0.11, 1.1, 9.7], "600 K": [0.0093, 0.093, 0.92, 8.1], "900 K": [0.0074, 0.073, 0.73, 6.4]}, "conductivity_over_relaxation_time_by_axis_1e18_per_ohm_m_s": {"best conducting": {"300 K": [0.019, 0.19, 1.9, 16], "600 K": [0.016, 0.16, 1.5, 13], "900 K": [0.012, 0.12, 1.2, 11]}, "second": {"300 K": [0.0066, 0.066, 0.68, 7.5], "600 K": [0.0066, 0.066, 0.66, 6.2], "900 K": [0.0054, 0.054, 0.53, 4.8]}, "third": {"300 K": [0.0061, 0.061, 0.62, 6.1], "600 K": [0.0056, 0.056, 0.55, 4.9], "900 K": [0.0044, 0.044, 0.43, 3.7]}}, "fermi_level_below_the_valence_band_top_eV": {"300 K": [-0.13, -0.07, -0.01, 0.11], "600 K": [-0.31, -0.19, -0.07, 0.08], "900 K": [-0.52, -0.35, -0.16, 0.04]}, "conductivity_mass_in_electron_masses": {"300 K": [2.7, 2.7, 2.7, 2.9], "600 K": [3.0, 3.0, 3.1, 3.5], "900 K": [3.8, 3.8, 3.9, 4.4]}, "seebeck_mass_in_electron_masses": {"300 K": [3.0, 3.0, 3.0, 2.7], "600 K": [2.8, 2.8, 2.7, 2.5], "900 K": [2.6, 2.6, 2.6, 2.4]}, "highest_power_factor_over_relaxation_time_1e10_W_per_m_K2_s": {"300 K": 7.7, "600 K": 15, "900 K": 18}, "doping_at_that_power_factor_per_cm3": {"300 K": 3e+20, "600 K": 6e+20, "900 K": 8e+20}, "seebeck_coefficient_at_that_power_factor_microvolt_per_K": {"300 K": 148, "600 K": 172, "900 K": 184}, "gap_of_these_bands_eV": 5.01}, "ground_state": {"method": "r²SCAN", "program": "dft", "energy_above_hull_meV_per_atom": 5, "magnetic_order": "none"}, "notes_on_the_results": {"notes": ["The bands are r²SCAN's, corrected by a fit to HSE06's own levels at 49 k-points. Near the edges the fit misses a point that is left out of it by about 9 meV, on average.", "The bands have a gap of 5.01 eV, against a gap of 4.09 eV in r²SCAN with spin–orbit coupling.", "Within 0.3 eV of their top, the valence bands have maxima at Γ (one valley) and at the zone-boundary point k = (0.5, 0.5, 0) (2 valleys, 0.23 eV lower). Here k is in the reciprocal axes of the conventional cell. Near the valence band's top the fit misses one of HSE06's own levels by 30 meV, so a valley there may be only the fit's, and the holes' masses and coefficients may be well off. Valleys with a barrier of under 15 meV between them count as one."]}, "run_times": {"this_property": ["r²SCAN+SOC single point with band energies, 7 runs (24 atoms, 3×3×3 k-mesh): from 16 s (bands at 7 k-points) to 45 s (bands at 68 k-points) on 16 vCPUs (AMD EPYC), summing to 3.1 min.", "Gaussian-process model of a hybrid's correction to the bands, 4 runs: 1 to 3 s each on 4 vCPUs (Intel Xeon), summing to 9 s.", "HSE06+SOC single point with band energies, 6 runs (24 atoms, 16 k-points, light settings): from 76 s to 1.7 min (both of those: bands at 6 k-points) on 32 vCPUs, summing to 9.0 min.", "BoltzTraP2, band interpolation and Boltzmann transport (24 atoms, 17 bands, 174 irreducible k-points): 6 s on 4 vCPUs (Intel Xeon).", "BoltzTraP2, band interpolation and search for valleys (24 atoms, 17 bands, 174 irreducible k-points): 3 s on 4 vCPUs (Intel Xeon).", "Together these used 5.7 vCPU-hours."]}}